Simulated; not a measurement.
{"formula": "RbGeI3", "space_group": "Pnma", "property": "Bader charges", "method": {"name": "r²SCAN+rVV10, with Bader's analysis of the density", "program": "our DFT code", "known_error": "In our tests on over 100 crystals, our DFT code's and VASP's mean charges of an element differed by 0.01 e in the median, and by about 0.3 e at most, in perchlorates, where our DFT code's match a calculation with all the electrons."}, "notes": ["Sites are numbered by element in the order of the structure's list, and are given only where an element's atoms differ by 0.05 e or more.", "A Bader charge is not an oxidation state: in a salt it's usually smaller, and in an alloy it also counts how the atoms share the space.", "Our own script averages the atoms' charges, and gives any maximum of the density on a bond between two like atoms of a non-metal or metalloid to those atoms.", "The values leave out spin–orbit coupling.", "The remaining notes are on the crystal's structure and ground state.", "The gap of a halide in r²SCAN+rVV10 is typically 25 to 35% too narrow, by our tests.", "With spin–orbit coupling a gap in r²SCAN+rVV10 is usually too narrow, so it needn't be nearer the real one than the gap without."], "caution": "The crystal's structure or ground state is in some doubt; see the notes after the results.", "structure": {"cell": {"a": 10.19, "b": 4.445, "c": 16.781}, "sites": [["Rb", "4c", 0.0767, 0.25, 0.1705], ["Ge", "4c", 0.3412, 0.25, 0.9385], ["I", "4c", 0.2098, 0.25, 0.7898], ["I", "4c", 0.3324, 0.25, 0.5014], ["I", "4c", 0.4751, 0.25, 0.1122]], "relaxed_in": "r²SCAN+rVV10", "starting_structure": "a calculated one from the Materials Cloud three-dimensional crystals database, as copied in the data set Massive Atomic Diversity"}, "values": {"mean_charges_e": {"Rb": 0.83, "Ge": 0.77, "I": -0.53}, "charges_of_unlike_sites_e": {"I1": -0.59, "I2": -0.54, "I3": -0.47}, "mean_basin_volumes_Å3": {"Rb": 29.0, "Ge": 19.8, "I": 47.1}}, "ground_state": {"method": "r²SCAN+rVV10", "program": "our DFT code", "energy_above_hull_meV_per_atom": 0, "magnetic_order": "none"}, "notes_on_the_results": {"notes": ["The remaining notes are on the crystal's structure and ground state.", "The ground state's band edges weren't searched for again with spin–orbit coupling, so its gap with that may be too wide."]}, "run_times": {"this_property": ["Our DFT code, r²SCAN+rVV10 single point with Bader charges (20 atoms, 60 k-points): 37 s on 16 vCPUs (AMD EPYC)."]}}